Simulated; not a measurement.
{"formula": "Na4GeO4", "space_group": "P-1", "property": "point defect", "of": {"defect": "C on O's site", "site": ["O", "2i", 0.3518, 0.846, 0.9273]}, "method": {"name": "HSE06 supercell at one k-point, with the atoms held where r²SCAN left them after a search in PBEsol, and corrected for its size", "program": "VASP 6.6.1, with our DFT code for the band gap and the permittivities, and pydefect 0.10.1 for the correction", "known_error": "Only two deep acceptors' levels were checked, which were 0.06 and 0.13 eV deeper than measured."}, "notes": ["VASP then ran HSE06 on six of the defect's structures and on the perfect cell, with the atoms held. Those are the states that were stable in r²SCAN or might become so, and the hybrid hasn't tested any other charge. The valence-band top is the perfect cell's highest level, moved by r²SCAN's step from its k-point to the true top, and the gap of 4.7 eV is HSE06's by our DFT code.", "The remaining notes are on the crystal's structure and ground state.", "The gap in r²SCAN is typically 20 to 30% too narrow, by our tests."], "caution": "Some of these results are doubtful; see the notes after them.", "values": {"host_band_gap_eV": 4.66, "stable_charges": null, "transition_levels": [{"charges": "+4/+3", "above_valence_band_eV": 0.99, "below_conduction_band_eV": 3.67}, {"charges": "+3/+1", "above_valence_band_eV": null, "below_conduction_band_eV": null}, {"charges": "+1/0", "above_valence_band_eV": 2.79, "below_conduction_band_eV": 1.87}, {"charges": "0/-1", "above_valence_band_eV": 3.99, "below_conduction_band_eV": 0.66}]}, "structure": {"cell": {"a": 5.664, "b": 5.673, "c": 8.563, "alpha": 81.3, "beta": 71.41, "gamma": 68.08}, "sites": [["Na", "2i", 0.0197, 0.2661, 0.4353], ["Na", "2i", 0.1065, 0.7288, 0.1792], ["Na", "2i", 0.2593, 0.2432, 0.013], ["Na", "2i", 0.4483, 0.2399, 0.6038], ["Ge", "2i", 0.343, 0.721, 0.755], ["O", "2i", 0.1401, 0.5305, 0.8047], ["O", "2i", 0.2042, 0.9741, 0.6239], ["O", "2i", 0.3373, 0.4702, 0.3613], ["O", "2i", 0.3518, 0.846, 0.9273]], "relaxed_in": "r²SCAN", "starting_structure": "a calculated one from the Materials Project"}, "ground_state": {"method": "r²SCAN", "program": "our DFT code", "energy_above_hull_meV_per_atom": 0, "magnetic_order": "none"}, "notes_on_the_results": {"notes": ["Charges from +4 to −2 were calculated, in a supercell of 72 atoms whose images lie 10.6 Å apart. There, at one mean-value k-point, away from Γ, VASP relaxed 24 defect structures with PBEsol, and then, with r²SCAN, the best at each charge that the defect held. A relaxation stops, often at its first step in the second functional, once it is predicted to gain under 4 meV more in the first or 8 meV in the second, and that gain is counted. One that runs out of steps may have up to 50 meV left. The size correction (after Kumagai and Oba) uses a static permittivity of 5.8 to 7.2 by axis. Of three sites it is on the one that is lowest at a charge of −2, by 0.69 and 0.75 eV in PBEsol. Its other charges were started only there, and on another site its levels may differ. Of the four sites that O has, only three were calculated.", "At a charge of +2 it was run only without spin, between two states that have spin. So a lower state there may have been missed, and the level that skips it isn't settled.", "As the Fermi level rises through the gap, the defect's charge seems to go from +4 to +3, then +1, then 0, then −1. (+4/+3) lies 0.99 eV above the valence-band top and 3.67 eV below the conduction-band bottom. (+3/+1) isn't settled, and came out 2.11 eV above the valence-band top and 2.55 eV below the conduction-band bottom. It takes more than one electron at once (negative U), and there the charge +2 lies 0.20 eV higher. (+1/0) lies 2.79 eV above the valence-band top and 1.87 eV below the conduction-band bottom. (0/−1) lies 3.99 eV above the valence-band top and 0.66 eV below the conduction-band bottom.", "Counting from the valence-band top, the study from r²SCAN's energies, in the same gap, has (+4/+3) at 0.87 eV; (+3/+1) at 1.92 eV; (+1/0) at 2.66 eV; (0/−1) at 3.90 eV.", "At a charge of −1, with one unpaired electron and 77% of the atoms' spin on one C, it has 1 Ge at 1.87 Å and 3 Na at 2.36 to 2.47 Å, where O had 1 Ge at 1.75 Å and 3 Na at 2.27 to 2.32 Å. At a charge of 0, with two unpaired electrons and 82% of the atoms' spin on one C, it has 1 Ge at 1.93 Å and 3 Na at 2.45 Å, where O had 1 Ge at 1.75 Å and 3 Na at 2.27 to 2.32 Å. At a charge of +1, with one unpaired electron and 86% of the atoms' spin on one C, one O and one Ge, it has 1 O at 1.21 Å, where O had 1 Ge at 1.75 Å and 3 Na at 2.27 to 2.32 Å (of which 3 Na are now 3.68 to 4.63 Å away and 1 Ge is now 2.20 Å away), and lies 2.5 Å off the site. At a charge of +3, with one unpaired electron and 91% of the atoms' spin on one Ge and three O, it has 2 O at 1.28 Å, where O had 1 Ge at 1.75 Å and 3 Na at 2.27 to 2.32 Å (of which 3 Na are now 3.02 to 4.05 Å away and 1 Ge is now 1.97 Å away), and lies 1.6 Å off the site, and 3 O atoms have moved 2.0 Å off their sites. At a charge of +4, it has 2 O at 1.26 to 1.31 Å, where O had 1 Ge at 1.75 Å and 3 Na at 2.27 to 2.32 Å (of which 3 Na are now 2.98 to 4.10 Å away and 1 Ge is now 1.98 Å away), and lies 1.6 Å off the site, and 3 O atoms have moved 1.8 to 2.0 Å off their sites.", "At a charge of +4, HSE06 leaves a force of 1.8 eV/Å, net of any in the perfect cell, on an atom, so that state might gain up to some tenths of an eV by relaxing.", "At a charge of +4 and +2 at least one starting structure didn't settle, or rearranged the whole cell, and is left out.", "No charge more positive than +4 was calculated, though it may reach one, so a level may be missing. Each charge's spin was chosen in PBEsol, at a k-point that splits degenerate levels, so a higher one may be the true one. At a charge of +1 it has moved so far that it is really an interstitial beside a vacancy. Only the nearest neighbours are listed, so longer bonds may be left out.", "In the study in r²SCAN, the last hole at a charge of +4 is bound hardly more deeply, if at all, than one that traps itself in the perfect crystal, which gains 0.87 eV with its self-interaction avoided. So it may belong or pass to the host, and that charge may not be stable. HSE06 often makes so wide a gap too narrow, by a few tenths of an eV or, in the widest, by over 2 eV, so levels may lie further from one edge or both than is given, and one just inside the true gap may be missed."]}, "run_times": {"this_property": ["Our DFT code, r²SCAN single point (18 atoms, 48 k-points): 15 s on 4 vCPUs (AMD EPYC).", "Our DFT code, HSE06 single point with band energies (18 atoms, 24 k-points, bands at 2 k-points): 78 s on 16 vCPUs (AMD EPYC).", "Our DFT code, r²SCAN single point with band energies (18 atoms, 75 k-points, bands at 4 k-points): 7 s on 16 vCPUs (AMD EPYC).", "Our DFT code, r²SCAN DFPT Γ-point phonons, permittivity and Born charges with their ground state (18 atoms, 48 k-points, further k-points of its own for the field's response): 52 s on 16 vCPUs (AMD EPYC).", "pydefect, finite-size charge corrections, 32 runs: 2 to 4 s each on 4 vCPUs, summing to 81 s.", "Its runs, timed or not, include those on the perfect crystal, and the semilocal search for the defect's structures."]}}